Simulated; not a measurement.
{"formula": "C16H14Cl2O3", "space_group": "P2_1", "property": "refractive index and optical absorption", "method": {"name": "r²SCAN+rVV10 by independent particles, moved to HSE06's gap, without excitons, local fields, phonons or spin–orbit coupling", "program": "dft", "known_error": "In our tests on three crystals of molecules or rare-gas atoms the refractive index was 6 to 9% too high, partly because their relaxed cells are denser than the measured ones."}, "notes": ["Local fields, which are strong in a molecule or a molecular ion, would lower the index most along its bonds, and can halve the birefringence, though they hardly changed a carbonate's.", "The onsets rest on HSE06's gap, which is too narrow in such crystals, and leave out excitons, which lower a real edge and so take back much of that error, or reverse it. In our two tests, that gap lay 0.3 and 0.4 eV above the measured edge of absorption.", "Coordinates of k are in the reciprocal axes of the conventional cell.", "The remaining notes are on the crystal's structure and ground state.", "In a crystal of molecules, the gap in r²SCAN+rVV10 was typically 35 to 45% narrower than by G₀W₀ in our tests."], "values": {"refractive_index_at_long_wavelengths": 1.84, "electronic_permittivity": 3.37, "refractive_index_at_589_nm": 1.9, "refractive_index_at_589_nm_by_polarisation": {"at 12° from a": 1.65, "along b": 1.94, "at 13° from c": 2.1}, "birefringence_at_long_wavelengths": 0.372, "birefringence_at_589_nm": 0.45, "abbe_number": 15, "onset_of_direct_absorption_at_1_per_μm_eV": 3.33, "onset_above_band_gap_eV": 0.0, "onset_of_direct_absorption_at_10_per_μm_eV": 3.38, "direct_absorption_at_589_nm_per_μm": 0, "efficiency_of_an_ideal_solar_cell_0.5_μm_thick_by_direct_absorption_percent": 2.1}, "structure": {"cell": {"a": 3.89, "b": 13.122, "c": 13.139, "beta": 91.09}, "sites": [["C", "2a", -0.0078, 0, 0.3125], ["C", "2a", 0.0284, 0.5667, 0.4071], ["C", "2a", 0.0327, 0.4747, 0.2476], ["C", "2a", 0.0415, 0.9967, 0.4173], ["C", "2a", 0.0833, 0.5733, 0.5191], ["C", "2a", 0.112, 0.479, 0.3524], ["C", "2a", 0.1197, 0.1496, 0.6463], ["C", "2a", 0.1297, 0.0525, 0.8067], ["C", "2a", 0.1903, 0.581, 0.7292], ["C", "2a", 0.2083, 0.0407, 0.918], ["C", "2a", 0.2108, 0.1422, 0.7515], ["C", "2a", 0.2593, 0.6549, 0.5644], ["C", "2a", 0.2911, 0.3905, 0.4014], ["C", "2a", 0.3156, 0.6587, 0.669], ["C", "2a", 0.3338, 0.8095, 0.0646], ["C", "2a", 0.3972, 0.2294, 0.7954], ["H", "2a", 0.0959, 0.9406, 0.2649], ["H", "2a", 0.0875, 0.9725, 0.9475], ["H", "2a", 0.1205, 0.1061, 0.9613], ["H", "2a", 0.1298, 0.3222, 0.4009], ["H", "2a", 0.1062, 0.8298, 0.1074], ["H", "2a", 0.1811, 0.9328, 0.4497], ["H", "2a", 0.2938, 0.2829, 0.6429], ["H", "2a", 0.2662, 0.7883, 0.9869], ["H", "2a", 0.3636, 0.7144, 0.5173], ["H", "2a", 0.3645, 0.4069, 0.4796], ["H", "2a", 0.4621, 0.72, 0.7036], ["H", "2a", 0.4851, 0.0348, 0.9321], ["H", "2a", 0.5206, 0.3718, 0.3587], ["H", "2a", 0.5106, 0.874, 0.0663], ["O", "2a", 0.1778, 0.2348, 0.5939], ["O", "2a", 0.4593, 0.3083, 0.7475], ["O", "2a", 0.5023, 0.2207, 0.892], ["Cl", "2a", 0.1452, 0.3619, 0.1848], ["Cl", "2a", 0.2742, 0.5845, 0.8598]], "relaxed_in": "r²SCAN+rVV10", "starting_structure": "a measured one from the Crystallography Open Database"}, "ground_state": {"method": "r²SCAN+rVV10", "program": "dft", "energy_above_hull_meV_per_atom": 199, "magnetic_order": "none"}, "notes_on_the_results": {"notes": ["Every transition is moved up by 0.70 eV, which makes the least direct gap 3.33 eV, as in HSE06. That is also its band gap.", "The transition across r²SCAN+rVV10's least direct gap, at the zone-boundary point k = (0, 0, 0.5), is weak: its Kane energy 2|p|²/m is 0.50 eV, as a mean over polarisations. Several states lie at each end, and the Kane energy is summed over those at one end. The first transition at that point whose mean Kane energy is 1 eV or more lies 1.06 eV higher. But absorption is strong just above that gap, so the transition across the least direct gap doesn't describe the edge.", "Some polarisation reaches 1 per μm at 3.33 eV, and at 4.00 eV all of them do, a spread of 0.66 eV. The first polarisation lies at 15° from c and the last at 11° from a, 87° apart.", "Up to 10 eV, the mean ε₂, smoothed by 0.1 eV, has 7 peaks, of which the lowest in energy and the most prominent are 0.94 at 3.5 eV, 4.0 at 5.2 eV, 3.0 at 5.7 eV and 3.2 at 6.1 eV.", "The remaining notes are on the crystal's structure and ground state.", "Its volume ends 8% smaller than in the measured structure from which it began. The calculation leaves out thermal and zero-point expansion."]}, "run_times": {"this_property": ["HSE06 single point with band energies (70 atoms, 24 k-points, bands at 4 k-points): 1.8 min on 32 vCPUs (Intel Xeon).", "r²SCAN+rVV10 single point with independent-particle optics (70 atoms, 28 k-points, 275 bands, k·p interpolation between the k-points): 1.9 min on 16 vCPUs (Intel Xeon).", "r²SCAN+rVV10 single point with independent-particle optics (70 atoms, 28 k-points, 1 k-point for the optics, 97 empty bands): 49 s on 16 vCPUs (Intel Xeon).", "Together these used 1.7 vCPU-hours."]}}